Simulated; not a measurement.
{"material": "P4/mmm MnPt(110) on P2₁/m TaSe₃(10-1)", "family": "joints between two conductors", "design": {"substrate": "TaSe3", "film": "MnPt", "fit": 1}, "method": "One abrupt interface between two stoichiometric slabs in vacuum, at 0 K, with the film strained to the substrate. Indices are on the axes of each space group's standard setting. Each crystal was relaxed beforehand in r²SCAN+rVV10 in VASP. The learned potential PET-MAD ranked its faces and endings, and with D3 chose the arrangement, and but for magnetic metals and some other magnets set the film's thinning and inner displacements and each slab's far face, which DFT holds as they are. r²SCAN+rVV10 in our DFT code (PAW, 480 eV, dipole correction) relaxed up to 6 Å on each side of the interface, and the same atoms of each slab alone, for up to three pairs of endings. The values are those of the pair with the highest work of separation less the cost of its two cuts, which is the potential's less what the bare slabs gain in DFT.", "check_against_measurements": {"summary": "The works were compared with published values for 30 pairs. The 6 pairs of solid elements, whose values rest on estimated surface energies, were 0.27 J/m² off (root mean square), but the 24 of a metal on a carbide, nitride or boride, mostly measured as liquid drops and then raised by 28% (the median by which the solid metals' calculated surface energies exceed their liquids' measured surface tensions), were 1.3 J/m² too high on average, and their differences hardly beat predicting none (1.15 against 1.26 J/m²). The work functions of 41 faces, nearly all of elements, were 0.31 eV off, and 0.11 eV too low on average. Works between other compounds, and the distance, are unchecked. About a fifth of the library was added after this comparison: most of its magnets, ordered alloys and semimetals, every crystal of over 24 atoms, and those with Pr, Nd or a noble gas.", "properties": {"work of separation": {"bar": "missed, with an error in a change of 1.18 J/m², against a bar of 0.45 and 1.44 for predicting no change", "least_change_taken_as_resolved": "1.45 J/m²"}, "contact potential": {"bar": "missed, with an error in a change of 0.41 eV, against a bar of 0.30 and 0.82 for predicting no change", "least_change_taken_as_resolved": "0.45 eV"}}}, "warnings": ["r²SCAN often makes a magnetic metal's moments too large, as it may MnPt's.", "Nothing tests how far the two crystals would react in time, or whether this interface could be grown. Other faces, endings or oxygen contents can give very different values."], "substrate": {"formula": "TaSe3", "space_group": "P2_1/m", "lattice_lengths_A": [9.876, 3.516, 10.539], "face": "(10-1)", "cells_in_the_ending": 1, "outer_planes_before_relaxing": "Se, Se at 0.4 Å, Se at 1.1 Å, Ta at 1.7 Å", "on_the_relaxed_bare_face": "each element's outermost atom lies at a depth of 0.0 Å for Se and 1.6 Å for Ta", "bare_work_function_eV": 5.24}, "film": {"formula": "MnPt", "space_group": "P4/mmm", "lattice_lengths_A": [2.826, 2.826, 3.649], "face": "(110)", "cells_in_the_ending": 1, "outer_planes_before_relaxing": "MnPt, MnPt at 2.0 Å", "on_the_relaxed_bare_face": "each element's outermost atom lies at a depth of 0.0 Å for Mn and 0.2 Å for Pt", "note": "The lattice lengths are the unstrained crystal's, and the bare levels the strained film's.", "bare_work_function_eV": 4.57}, "fit": "3 cells of MnPt(110) on 1 of TaSe₃(10-1), with [001] along [010], in 42.9 Å² and 68 atoms; the film is strained by +1.8% and −3.6% in the plane and +1.0% along its normal", "values": {"work_of_separation_J_per_m2": 0.92, "shortest_distance_across_A": 2.52, "contact_potential_eV": -0.68}, "standard_errors": {}, "definitions": {"work_of_separation_J_per_m2": "The energy to part the interface into two relaxed slabs, with the film still strained.", "shortest_distance_across_A": "The shortest distance between an atom of the substrate and one of the film.", "contact_potential_eV": "The film's work function less the substrate's, on the bare faces that join."}, "search": ["the learned potential PET-MAD, with D3's dispersion, relaxed 32 placings, and has a work of separation of 1.46 J/m² for this one", "TaSe₃ ends, before relaxing and in one cell of its face, in Se, Se at 0.4 Å, Se at 1.1 Å, Ta at 1.7 Å", "MnPt ends, before relaxing and in one cell of its face, in MnPt, MnPt at 2.0 Å", "MnPt's (110) is (100) on the fcc-like axes that are often used for it", "the potential has no spin, and was given V in place of Mn", "in the search, magnetic MnPt kept its bulk's structure throughout"], "other_endings": [], "bonding": "shortest distance across 2.52 Å (Mn–Se, the film's atom first); contacts within 1.17 times their covalent radii and 0.7 Å of both atoms' shortest: Mn–Se 9.3 per nm² at 2.52–2.87 Å, Pt–Se 4.7 per nm² at 2.70 Å", "magnetism": ["bulk MnPt is antiferromagnetic, with 4.0 µB on Mn, which came lowest from 6 collinear starts in VASP's r²SCAN before it was relaxed, by 72 meV for each magnetic atom; longer and non-collinear orders weren't tried, and the real crystal's may differ", "in our DFT code's spheres, which differ from VASP's, its magnetic atoms nearest the interface have 4.0 to 4.2 µB on Mn, against 4.2 µB on Mn at the bare face; inside the slab they have 4.0 µB on Mn", "MnPt's cells are counted as magnetic ones, and its slab's moments needn't cancel", "with spins started as in the bulk, the joined cell has −0.1 µB, and its parts −0.1"], "moments_of_the_structures_atoms_bohr_magnetons": [0.0, 0.0, 0.0, 0.0, 0.0, 0.0, 0.0, 0.0, 0.0, 0.0, 0.0, 0.0, -0.0, 0.0, 0.0, 0.0, 0.0, 0.0, 0.0, 0.01, -0.0, 0.01, -0.04, 0.0, -0.0, 0.03, 0.0, 0.0, -0.02, -0.07, -0.06, 0.01, -0.04, -4.21, 4.02, -0.02, -0.0, -4.02, 4.03, -0.01, -0.03, -3.94, 4.19, 0.03, -0.04, -4.21, 4.02, -0.02, 0.0, -4.02, 4.01, -0.0, 0.03, -3.88, 4.01, 0.08, -0.04, -4.21, 4.02, -0.02, -0.0, -4.03, 4.03, 0.0, 0.01, -3.97, 4.17, 0.03], "structure": {"cell_A": [[3.516, 0.0, 0.0], [0.0, 12.207, 0.0], [0.0, 0.0, 40.32]], "symbols": "Se Se Se Ta Se Se Ta Se Se Ta Se Se Ta Se Se Se Se Se Se Ta Se Se Ta Se Se Ta Se Se Ta Se Se Se Pt Mn Mn Pt Pt Mn Mn Pt Pt Mn Mn Pt Pt Mn Mn Pt Pt Mn Mn Pt Pt Mn Mn Pt Pt Mn Mn Pt Pt Mn Mn Pt Pt Mn Mn Pt", "substrate_atoms": 32, "positions_from_the_learned_potential_A": [[2.64, 11.78, 6.77], [2.64, 9.27, 7.21], [2.64, 6.7, 7.93], [0.88, 10.83, 8.46], [0.88, 1.33, 8.87], [2.64, 4.01, 8.94], [0.88, 5.84, 9.69], [0.88, 8.64, 10.09], [2.64, 11.32, 10.38], [2.64, 1.89, 10.78], [0.88, 3.72, 11.55], [2.63, 6.42, 11.59], [2.64, 9.12, 12.03], [0.88, 1.04, 12.55], [0.88, 10.68, 13.26], [0.88, 8.14, 13.69], [2.64, 5.17, 14.95], [2.64, 2.63, 15.38], [2.64, 0.07, 16.09], [0.88, 4.19, 16.61], [0.88, 6.86, 17.16], [2.64, 9.5, 17.06], [0.88, 11.34, 17.74], [0.88, 1.94, 18.25], [2.64, 4.63, 18.59], [2.64, 7.48, 19.04], [0.88, 9.34, 19.69], [2.64, 11.84, 19.61], [2.64, 2.25, 20.2], [0.88, 6.86, 20.96], [0.88, 3.93, 21.19], [0.88, 0.78, 21.67], [2.64, 7.27, 33.55], [0.88, 5.24, 33.55], [0.88, 7.27, 31.54], [2.64, 5.24, 31.54], [2.64, 7.27, 29.52], [0.88, 5.24, 29.52], [0.88, 7.27, 27.5], [2.64, 5.24, 27.5], [2.64, 7.27, 25.48], [0.88, 5.24, 25.48], [0.88, 7.27, 23.46], [2.64, 5.24, 23.46], [2.64, 3.2, 33.55], [0.88, 1.17, 33.55], [0.88, 3.2, 31.54], [2.64, 1.17, 31.54], [2.64, 3.2, 29.52], [0.88, 1.17, 29.52], [0.88, 3.2, 27.5], [2.64, 1.17, 27.5], [2.64, 3.2, 25.48], [0.88, 1.17, 25.48], [0.88, 3.2, 23.46], [2.64, 1.17, 23.46], [2.64, 11.34, 33.55], [0.88, 9.3, 33.55], [0.88, 11.34, 31.54], [2.64, 9.3, 31.54], [2.64, 11.34, 29.52], [0.88, 9.3, 29.52], [0.88, 11.34, 27.5], [2.64, 9.3, 27.5], [2.64, 11.34, 25.48], [0.88, 9.3, 25.48], [0.88, 11.34, 23.46], [2.64, 9.3, 23.46]], "relaxed_positions_A": [[2.64, 11.78, 6.77], [2.64, 9.27, 7.21], [2.64, 6.7, 7.93], [0.88, 10.83, 8.46], [0.88, 1.33, 8.87], [2.64, 4.01, 8.94], [0.88, 5.84, 9.69], [0.88, 8.64, 10.09], [2.64, 11.32, 10.38], [2.64, 1.89, 10.78], [0.88, 3.72, 11.55], [2.63, 6.42, 11.59], [2.64, 9.12, 12.03], [0.88, 1.04, 12.55], [0.88, 10.68, 13.26], [0.88, 8.14, 13.69], [2.64, 5.17, 14.95], [2.64, 2.63, 15.38], [2.64, 0.07, 16.09], [0.88, 4.19, 16.61], [0.88, 6.88, 17.1], [2.64, 9.54, 17.09], [0.88, 11.38, 17.81], [0.88, 1.96, 18.26], [2.64, 4.64, 18.57], [2.64, 7.44, 18.97], [0.88, 9.25, 19.77], [2.64, 11.87, 19.71], [2.64, 2.32, 20.2], [0.88, 6.72, 20.84], [0.88, 3.97, 21.28], [0.88, 1.04, 21.83], [2.64, 7.26, 33.85], [0.88, 5.22, 33.85], [0.88, 7.26, 31.83], [2.64, 5.22, 31.83], [2.64, 7.26, 29.81], [0.88, 5.22, 29.81], [0.88, 7.27, 27.76], [2.64, 5.24, 27.8], [2.64, 7.27, 25.74], [0.88, 5.25, 25.76], [0.88, 7.27, 23.44], [2.64, 5.26, 23.88], [2.64, 3.19, 33.85], [0.88, 1.15, 33.85], [0.88, 3.19, 31.83], [2.64, 1.15, 31.83], [2.64, 3.19, 29.81], [0.88, 1.15, 29.81], [0.88, 3.2, 27.79], [2.64, 1.16, 27.8], [2.64, 3.2, 25.8], [0.88, 1.16, 25.77], [0.88, 3.24, 23.69], [2.64, 1.17, 23.88], [2.64, 11.32, 33.85], [0.88, 9.29, 33.85], [0.88, 11.32, 31.83], [2.64, 9.29, 31.83], [2.64, 11.32, 29.81], [0.88, 9.29, 29.81], [0.88, 11.33, 27.77], [2.64, 9.3, 27.78], [2.64, 11.33, 25.75], [0.88, 9.29, 25.73], [0.88, 11.25, 23.56], [2.64, 9.29, 23.82]], "largest_force_eV_per_A": 0.073}, "run_times": ["structure search with the learned potential PET-MAD and D3 (68 atoms): 113 s on 16 vCPUs (AMD EPYC).", "r²SCAN+rVV10 relaxation of a slab in our DFT code, 3 runs (32 to 68 atoms): 76 to 1,101 s each on 16 vCPUs (AMD EPYC, Intel Xeon).", "r²SCAN+rVV10 single point of a slab in our DFT code (68 atoms): 332 s on 60 vCPUs (Intel Xeon).", "r²SCAN+rVV10 single point of a slab in our DFT code, 2 runs (32 to 36 atoms): 44 s each on 16 vCPUs (AMD EPYC)."]}